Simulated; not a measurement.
{"material": "amorphous Ga₅₂In₃₉Zn₉ oxide", "family": "amorphous oxide semiconductors", "design": {"base": "Ga", "second": "Zn", "second_percent": 9, "third": "In", "third_percent": 39, "fourth": null, "fourth_percent": 0}, "nominal_atomic_percent": {"Ga": 21.18, "In": 15.89, "O": 59.27, "Zn": 3.67}, "method": "One cell of this glass, which learned potentials quenched from the melt and DFT then relaxed. One cell's values scatter about the glass's. Springs kept the hot anions from pairing. So fast a quench leaves more disorder than a real glass has, and the composition may really crystallise or unmix. VASP then calculated the cells in r²SCAN+rVV10 at one k-point, without spin. A cell counts as relaxed if no force is over 0.15 eV/Å. A learned potential proposes how the ions follow a strain or a field, and directions in which it slides are pinned. That can leave one cell's modulus a fifth too high. The moduli are Voigt's averages, an upper bound. Neighbours are counted within 1.32 times the cation's usual distance to its three nearest anions, and their means are over the cations. The mean bond length averages each kind of bond's median. The formation energy is from the elements' crystals and molecules, whose runs had their own cutoff and k-meshes, with no correction. The electrons' responses are plain r²SCAN's. ε∞ is from our DFT code, by perturbation theory on a 3×3×3 mesh, with the cells as VASP had relaxed them. The ions' part of κ is VASP's, with Born charges from a finite field at one k-point. The spectrum is VASP's, of independent electrons on a 3×3×3 mesh, with the empty bands raised by HSE06's shift. Tauc's line is fitted where α is 30,000 to 200,000 per cm, and no gap is given where it ends well below the cells' lowest transitions. The index is at 633 nm, from our DFT code's ε∞, with that spectrum's dispersion.", "check_against_measurements": {"summary": "Against measurements on dense films and bulk glasses of oxides and oxynitrides, this method's mean error, and its root-mean-square error in a change, were: density 1% low and 5% (45 cases); Young's modulus 18% low and 21% (29 cases); index 1% high and 3% (34 cases); dielectric constant κ 3% low and 37% (76 cases); Tauc gap 13% low and 23% (31 cases, and 1 with no value). Over amorphous materials of all sorts, they were 1% high and 2% for 50 bond lengths, and 1% high and 13% for 53 coordination numbers. No formation energy or thermal conductivity was compared. Those cases had ε∞ from VASP's finite field at one k-point, so the index and κ with our DFT code's ε∞ haven't been compared with measurements.", "properties": {"density": {"bar": "met", "least_change_taken_as_resolved": "12%"}, "Young's modulus": {"bar": "missed, with an error in a change of 21% (23% among films), against a bar of 11% and 64% for predicting no change", "least_change_taken_as_resolved": "26%"}, "refractive index": {"bar": "missed, with an error in a change of 4.1% among films, against a bar of 3.5% and 19% for predicting no change", "least_change_taken_as_resolved": "7%"}, "dielectric constant κ": {"bar": "missed, with an error in a change of 37% (45% among films), against a bar of 15% and 90% for predicting no change", "least_change_taken_as_resolved": "57%"}, "mean bond length": {"bar": "missed, with an error in a change of 2.7% among films, against a bar of 2% and 22% for predicting no change", "least_change_taken_as_resolved": "4%"}, "mean coordination number": {"bar": "missed, with an error in a change of 13% (15% among films), against a bar of 10% and 69% for predicting no change", "least_change_taken_as_resolved": "17%"}}}, "atoms_in_the_cell": {"Ga": 20, "In": 16, "O": 58, "Zn": 4}, "density_g_per_cm3": 5.99, "youngs_modulus_gpa": 100.657, "mean_coordination": 4.9, "mean_bond_length_angstrom": 2.01, "formation_energy_ev_per_atom": -1.864, "static_dielectric_constant": 14.76, "refractive_index": 2.063, "bulk_modulus_gpa": 107.774, "shear_modulus_gpa": 37.437, "electronic_dielectric_constant": 4.061, "hse06_gap_between_levels_at_gamma_ev": 2.692, "failures": [], "structure_from_the_learned_potential": {"cubic_cell_side_angstrom": 10.738, "positions_angstrom": {"Ga": [[0.057, 10.065, 10.029], [6.275, 3.418, 7.998], [1.375, 5.338, 9.067], [5.625, 0.239, 1.283], [5.282, 6.79, 0.696], [9.251, 0.578, 1.516], [7.295, 2.37, 10.733], [4.536, 1.204, 9.569], [6.798, 0.502, 7.29], [7.134, 4.271, 5.591], [1.8, 8.305, 8.299], [1.94, 8.995, 5.197], [3.281, 4.053, 3.92], [4.103, 4.582, 9.399], [2.601, 1.13, 1.339], [7.339, 6.231, 9.314], [9.728, 3.117, 3.727], [1.243, 3.986, 6.153], [4.978, 3.646, 1.536], [10.243, 7.236, 10.737]], "In": [[0.08, 6.087, 3.532], [9.267, 2.974, 8.371], [5.125, 8.99, 8.617], [1.585, 2.065, 8.734], [1.469, 4.238, 1.179], [7.253, 7.852, 6.328], [9.987, 10.363, 6.812], [8.215, 7.925, 2.832], [4.205, 1.702, 6.207], [1.684, 1.173, 4.52], [8.354, 4.994, 1.573], [5.085, 9.514, 4.359], [0.487, 9.29, 2.358], [3.899, 6.478, 6.322], [10.064, 6.695, 6.948], [7.497, 1.114, 4.306]], "O": [[2.051, 5.255, 2.972], [4.477, 2.906, 8.688], [0.15, 5.49, 5.531], [8.188, 6.727, 7.81], [3.821, 10.529, 1.63], [0.413, 4.18, 7.876], [2.721, 0.969, 10.145], [0.809, 5.841, 0.057], [4.21, 7.425, 4.34], [1.413, 7.988, 3.708], [3.254, 10.269, 4.983], [5.559, 10.28, 10.277], [1.305, 0.534, 2.538], [10.293, 4.177, 2.289], [0.688, 9.772, 8.316], [3.434, 2.262, 4.312], [5.723, 3.167, 6.246], [3.243, 8.607, 9.303], [10.189, 7.354, 1.906], [0.46, 2.898, 4.799], [6.324, 5.889, 5.535], [2.148, 7.81, 6.558], [4.794, 0.409, 7.886], [5.323, 1.989, 0.435], [9.36, 8.439, 6.079], [7.205, 9.591, 8.027], [3.118, 5.738, 8.338], [6.885, 3.557, 1.455], [9.192, 9.727, 2.486], [3.92, 7.702, 1.422], [8.759, 3.38, 10.325], [6.219, 0.046, 2.979], [8.675, 5.967, 3.538], [7.099, 1.86, 8.709], [5.897, 0.447, 5.58], [9.343, 8.886, 10.218], [6.902, 8.465, 4.359], [7.988, 4.055, 7.233], [0.609, 10.302, 5.249], [10.548, 0.83, 0.265], [3.024, 2.909, 1.746], [2.898, 4.764, 5.607], [2.143, 3.769, 9.912], [5.197, 8.032, 6.821], [1.129, 8.951, 0.382], [7.655, 0.608, 0.574], [9.188, 1.502, 3.07], [6.643, 6.655, 1.964], [8.376, 0.81, 6.246], [7.984, 3.257, 4.364], [6.025, 4.954, 8.99], [4.447, 5.084, 0.423], [2.199, 2.229, 6.754], [4.865, 4.549, 3.168], [6.151, 7.539, 9.969], [8.656, 6.169, 10.612], [10.444, 1.346, 8.167], [0.476, 7.012, 8.66]], "Zn": [[2.999, 6.994, 2.899], [3.106, 9.119, 0.419], [7.601, 9.703, 9.978], [5.777, 6.29, 3.716]]}}, "structure_relaxed_by_dft": {"cubic_cell_side_angstrom": 10.701, "positions_angstrom": {"Ga": [[0.073, 10.06, 9.977], [6.24, 3.409, 7.952], [1.358, 5.323, 9.045], [5.637, 0.248, 1.287], [5.26, 6.771, 0.674], [9.245, 0.607, 1.506], [7.289, 2.382, 10.679], [4.525, 1.19, 9.543], [6.781, 0.506, 7.262], [7.057, 4.27, 5.54], [1.809, 8.26, 8.281], [1.941, 8.944, 5.19], [3.28, 4.024, 3.906], [4.065, 4.552, 9.37], [2.608, 1.123, 1.37], [7.326, 6.206, 9.276], [9.682, 3.135, 3.719], [1.249, 3.975, 6.141], [4.969, 3.638, 1.538], [10.246, 7.237, 10.681]], "In": [[0.087, 6.072, 3.519], [9.241, 2.985, 8.316], [5.104, 8.968, 8.583], [1.566, 1.997, 8.729], [1.461, 4.21, 1.176], [7.217, 7.856, 6.309], [9.946, 10.314, 6.799], [8.187, 7.91, 2.818], [4.169, 1.651, 6.177], [1.641, 1.162, 4.531], [8.338, 5.006, 1.564], [5.046, 9.487, 4.319], [0.482, 9.261, 2.366], [3.925, 6.441, 6.289], [10.022, 6.651, 6.924], [7.482, 1.113, 4.302]], "O": [[2.047, 5.221, 2.966], [4.441, 2.881, 8.649], [0.17, 5.482, 5.505], [8.141, 6.682, 7.749], [3.837, 10.488, 1.684], [0.374, 4.202, 7.841], [2.721, 0.922, 10.137], [0.864, 5.849, 0.086], [4.166, 7.433, 4.319], [1.408, 7.947, 3.69], [3.238, 10.252, 5.009], [5.539, 10.237, 10.25], [1.301, 0.522, 2.547], [10.258, 4.176, 2.269], [0.752, 9.774, 8.27], [3.411, 2.226, 4.287], [5.682, 3.121, 6.204], [3.251, 8.536, 9.302], [10.139, 7.327, 1.898], [0.449, 2.896, 4.79], [6.2, 5.873, 5.559], [2.14, 7.744, 6.542], [4.769, 0.385, 7.859], [5.304, 1.987, 0.443], [9.321, 8.408, 6.055], [7.201, 9.554, 7.99], [3.094, 5.716, 8.301], [6.873, 3.571, 1.426], [9.154, 9.705, 2.461], [3.92, 7.699, 1.428], [8.774, 3.382, 10.282], [6.244, 0.025, 2.972], [8.637, 5.95, 3.563], [7.066, 1.859, 8.69], [5.883, 0.412, 5.556], [9.323, 8.881, 10.145], [6.848, 8.395, 4.325], [7.946, 4.04, 7.174], [0.579, 10.231, 5.215], [10.566, 0.867, 0.267], [3.03, 2.907, 1.749], [2.912, 4.731, 5.603], [2.109, 3.721, 9.874], [5.16, 8.05, 6.776], [1.113, 8.908, 0.38], [7.643, 0.617, 0.565], [9.19, 1.493, 3.086], [6.637, 6.643, 1.934], [8.366, 0.835, 6.227], [7.919, 3.259, 4.311], [5.996, 4.928, 8.98], [4.402, 5.072, 0.43], [2.168, 2.203, 6.749], [4.883, 4.535, 3.183], [6.143, 7.532, 9.919], [8.663, 6.151, 10.553], [10.377, 1.32, 8.163], [0.44, 7.008, 8.658]], "Zn": [[2.983, 6.951, 2.872], [3.094, 9.114, 0.432], [7.578, 9.667, 9.949], [5.761, 6.32, 3.702]]}}, "run_times": ["r²SCAN response to a field in our DFT code, 4 runs (98 to 103 atoms): 24 to 29 s each on one H100."]}